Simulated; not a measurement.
{"formula": "Nd2ReC2", "space_group": "Pnma", "property": "Bader charges", "method": {"name": "r²SCAN, with Bader's analysis of the density", "program": "our DFT code", "known_error": "In our tests on ten compounds of lanthanides with 4f in the core, our DFT code's charge on the lanthanide was 0.03 to 0.08 e higher than VASP's, and no other element's differed by more."}, "notes": ["Sites are numbered by element in the order of the structure's list, and are given only where an element's atoms differ by 0.05 e or more.", "A Bader charge is not an oxidation state: in a salt it's usually smaller, and in an alloy it also counts how the atoms share the space.", "Our own script averages the atoms' charges, and gives any maximum of the density on a bond between two like atoms of a non-metal or metalloid to those atoms.", "Electrons between the atoms, as in an electride, count as an atom's unless the density has a maximum there.", "The values leave out spin–orbit coupling.", "The remaining notes are on the crystal's structure and ground state.", "Nd is calculated as trivalent, with its 4f electrons held in the core, so their moment and levels are left out. Its PAW file is pslibrary's, regenerated with an added f projector that was set by agreement with VASP.", "The ground state's values with spin–orbit coupling are our DFT code's without it, plus the changes that VASP finds in r²SCAN, since our DFT code can't add it with our PAW files that hold 4f electrons in the core."], "structure": {"cell": {"a": 6.696, "b": 5.358, "c": 10.222}, "sites": [["Nd", "4c", 0.0268, 0.25, 0.2129], ["Nd", "4c", 0.1883, 0.25, 0.5508], ["Re", "4c", 0.2304, 0.25, 0.8568], ["C", "4c", 0.3106, 0.25, 0.035], ["C", "4c", 0.466, 0.25, 0.7418]], "relaxed_in": "r²SCAN", "starting_structure": "a calculated one from the Materials Project"}, "values": {"mean_charges_e": {"Nd": 1.52, "Re": 0.18, "C": -1.61}, "charges_of_unlike_sites_e": {"Nd1": 1.45, "Nd2": 1.6, "C1": -1.67, "C2": -1.55}, "mean_basin_volumes_Å3": {"Nd": 19.7, "Re": 22.1, "C": 15.1}}, "ground_state": {"method": "r²SCAN", "program": "our DFT code", "energy_above_hull_meV_per_atom": 0, "magnetic_order_without_4f_moments": "none"}, "run_times": {"this_property": ["Our DFT code, r²SCAN single point with Bader charges (20 atoms, 240 k-points): 27 s on 16 vCPUs (AMD EPYC)."]}}